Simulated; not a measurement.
{"formula": "ZrIrSb", "space_group": "F-43m", "property": "electronic permittivity and Born charges", "method": {"name": "HSE06 perturbation theory, with the ions held, on the structure from r²SCAN", "program": "dft", "known_error": "In our tests of HSE06 on 19 crystals without moments, the electronic permittivity was typically 2% from the measured one, and at worst 35% too low."}, "notes": ["The indices and the reflectance, at normal incidence, hold well below the gap and above the vibrations, and the polarisability is by Clausius and Mossotti's relation.", "The structure's stability wasn't tested in HSE06.", "The values leave out spin–orbit coupling.", "The remaining notes are on the crystal's structure and ground state.", "The gap in r²SCAN is typically 20 to 30% too narrow, by our tests.", "With spin–orbit coupling a gap in r²SCAN is usually too narrow, so it needn't be nearer the real one than the gap without."], "values": {"electronic_permittivity": 13.7, "refractive_index": 3.7, "principal_refractive_indices": [3.698, 3.698, 3.698], "birefringence": 0.0, "reflectance_below_the_gap": 0.33, "electronic_polarisability_Å3_per_formula_unit": 12.2, "electronic_permittivity_tensor": [[13.7, 0, 0], [0, 13.7, 0], [0, 0, 13.7]], "born_charges_e": [{"site": "Zr", "mean": 3.08}, {"site": "Ir", "mean": -5.14}, {"site": "Sb", "mean": 2.06}]}, "structure": {"cell": {"a": 6.33}, "sites": [["Zr", "4a", 0, 0, 0], ["Ir", "4c", 0.25, 0.25, 0.25], ["Sb", "4b", 0.5, 0.5, 0.5]], "relaxed_in": "r²SCAN", "starting_structure": "a calculated one, made by putting other elements into a structure from the Materials Project or the Crystallography Open Database and relaxing it with the learned potential PET-OMat"}, "ground_state": {"method": "r²SCAN", "program": "dft", "energy_above_hull_meV_per_atom": 0, "magnetic_order": "none"}, "run_times": {"this_property": ["HSE06 single point (3 atoms, 4×4×4 k-mesh): 7 s on 16 vCPUs (AMD EPYC).", "HSE06 DFPT permittivity and Born charges with their ground state (3 atoms, 4×4×4 k-mesh, further k-points of its own for the field's response): 24 s on 16 vCPUs (AMD EPYC).", "Together these used 8.3 vCPU-minutes."]}}